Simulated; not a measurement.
{"formula": "RaThBi2", "space_group": "R-3m", "property": "band gap", "method": {"name": "HSE06, without phonons or spin–orbit coupling, but for the values that name the coupling", "program": "dft", "known_error": "In our tests on 27 semiconductors to which it gave under 1 eV, HSE06 missed the measured gap by 0.2 eV on average."}, "notes": ["The change that spin–orbit coupling makes to the gap is from HSE06 made self-consistent with it.", "In our tests on 16 gaps under 4 eV, HSE06 with the coupling was 0.2 eV narrower than measured on average, and it can be 1 eV narrower in an ionic crystal.", "Coordinates of k are in the reciprocal axes of the conventional cell.", "The remaining notes are on the crystal's structure and ground state.", "Nearly all the compounds of Ra from which the hull is built are copies of like elements' compounds, so a missing competing phase is likelier than usual."], "caution": "Some of these results are doubtful; see the notes after them.", "values": {"band_gap_eV": 0.27, "gap_type": "indirect", "valence_top_at": "Γ", "conduction_bottom_at": "zone-boundary point k = (0, 0.5, 1)", "least_direct_gap_eV": 0.82, "least_direct_gap_at": "zone-boundary point k = (0, 0.5, 1)", "band_gap_with_spin_orbit_eV": 0.0}, "structure": {"cell": {"a": 4.778, "c": 24.715}, "sites": [["Ra", "3a", 0, 0, 0], ["Th", "3b", 0, 0, 0.5], ["Bi", "6c", 0, 0, 0.2374]], "relaxed_in": "r²SCAN+rVV10", "starting_structure": "a guess, made by putting other elements into another crystal's structure, with its cell estimated from like compounds, by learned potentials and a fit to DFT's volumes"}, "ground_state": {"method": "r²SCAN+rVV10", "program": "dft", "energy_above_hull_meV_per_atom": 0, "band_gap_eV": 0.3, "band_gap_with_spin_orbit_eV": 0.0, "magnetic_order": "none"}, "notes_on_the_results": {"notes": ["With the coupling, any gap is under 0.05 eV.", "The remaining notes are on the crystal's structure and ground state.", "Spin–orbit coupling takes the ground state's density of states at the Fermi level from 0.00 to 0.04 per eV per atom."]}, "run_times": {"this_property": ["HSE06 single point with band energies, 4 runs (4 atoms, 108 k-points): from 18 s (bands at 1 k-point) to 79 s (bands at 6 k-points) on 16 vCPUs (Intel Xeon), summing to 2.8 min.", "HSE06+SOC single point (4 atoms, 108 k-points): 42 min on 32 vCPUs (Intel Xeon).", "Together these used 23 vCPU-hours."]}}